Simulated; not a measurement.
{"formula": "Sr2CaP4", "space_group": "Fdd2", "property": "infrared spectrum", "method": {"name": "r²SCAN+rVV10, from the harmonic vibrations at Γ and the Born charges, with the response to a field in r²SCAN", "program": "dft", "known_error": "In our tests of r²SCAN on 200 measured infrared and Raman lines of 41 crystals, half of the frequencies were within 1.6% and nine in ten within 7%, soft ones worst, but no intensity was compared with a measurement."}, "notes": ["By symmetry, the optical modes are 10A2, seen in Raman spectra alone; and 9A1 + 10B1 + 10B2, seen in both Raman and infrared spectra.", "Only a few kinds of bond are examined in naming a mode's motion, so it may also stretch others.", "The lines are at their harmonic, transverse frequencies. Stability away from Γ wasn't calculated. Intensities are areas, averaged over directions and for a mole of the formula as it's written. A relative one has the largest as 100, and is null where symmetry forbids the line. Brackets give the direction of the field that is absorbed. Only the main shares of the kinetic energy are given."], "caution": "The crystal's structure or ground state is in some doubt; see the notes after the results.", "structure": {"cell": {"a": 14.197, "b": 17.255, "c": 5.632}, "sites": [["Sr", "16b", 0.0023, 0.1688, 0], ["Ca", "8a", 0, 0, 0.4885], ["P", "16b", 0.0799, 0.4991, 0.4914], ["P", "16b", 0.0958, 0.1724, 0.5006]], "relaxed_in": "r²SCAN+rVV10", "starting_structure": "a calculated one, made by putting other elements into a structure from the Materials Project or the Crystallography Open Database and relaxing it with the learned potential PET-OMat"}, "values": {"infrared_active_lines": 29, "strongest_line_cm-1": 228, "its_intensity_km_per_mol": 614, "total_intensity_km_per_mol": 2421, "highest_polar_longitudinal_frequency_cm-1": 411, "lines": [{"frequency_cm-1": 79, "symmetry": "A2", "relative_intensity": null, "raman_active": true, "kinetic_energy": "Sr 73%, P 24%"}, {"frequency_cm-1": 87, "symmetry": "B1 (∥ a)", "relative_intensity": 10, "raman_active": true, "kinetic_energy": "Ca 82%"}, {"frequency_cm-1": 88, "symmetry": "B2 (∥ b)", "relative_intensity": 16, "raman_active": true, "kinetic_energy": "Ca 61%, Sr 27%"}, {"frequency_cm-1": 100, "symmetry": "B1 (∥ a)", "relative_intensity": 0, "raman_active": true, "kinetic_energy": "Sr 85%"}, {"frequency_cm-1": 103, "symmetry": "B2 (∥ b)", "relative_intensity": 0, "raman_active": true, "kinetic_energy": "Sr 58%, P 31%"}, {"frequency_cm-1": 107, "symmetry": "A1 (∥ c)", "relative_intensity": 0, "raman_active": true, "kinetic_energy": "Sr 92%"}, {"frequency_cm-1": 110, "symmetry": "A2", "relative_intensity": null, "raman_active": true, "kinetic_energy": "Sr 82%, P 16%"}, {"frequency_cm-1": 120, "symmetry": "A1 (∥ c)", "relative_intensity": 2, "raman_active": true, "kinetic_energy": "Sr 77%, P 22%"}, {"frequency_cm-1": 123, "symmetry": "B2 (∥ b)", "relative_intensity": 2, "raman_active": true, "kinetic_energy": "Sr 51%, Ca 36%"}, {"frequency_cm-1": 124, "symmetry": "B1 (∥ a)", "relative_intensity": 7, "raman_active": true, "kinetic_energy": "Sr 70%, P 16%"}, {"frequency_cm-1": 137, "symmetry": "A2", "relative_intensity": null, "raman_active": true, "kinetic_energy": "P 36%, Ca 33%, Sr 31%"}, {"frequency_cm-1": 140, "symmetry": "B2 (∥ b)", "relative_intensity": 9, "raman_active": true, "kinetic_energy": "P 71%, Sr 28%"}, {"frequency_cm-1": 142, "symmetry": "A1 (∥ c)", "relative_intensity": 12, "raman_active": true, "kinetic_energy": "Sr 50%, P 32%, Ca 18%"}, {"frequency_cm-1": 146, "symmetry": "B1 (∥ a)", "relative_intensity": 21, "raman_active": true, "kinetic_energy": "P 35%, Sr 33%, Ca 32%"}, {"frequency_cm-1": 160, "symmetry": "A2", "relative_intensity": null, "raman_active": true, "kinetic_energy": "Sr 94%"}, {"frequency_cm-1": 163, "symmetry": "B1 (∥ a)", "relative_intensity": 1, "raman_active": true, "kinetic_energy": "P 82%", "motion": "turns P₄ groups"}, {"frequency_cm-1": 166, "symmetry": "B2 (∥ b)", "relative_intensity": 4, "raman_active": true, "kinetic_energy": "P 40%, Sr 35%, Ca 25%"}, {"frequency_cm-1": 190, "symmetry": "B1 (∥ a)", "relative_intensity": 23, "raman_active": true, "kinetic_energy": "P 83%, Sr 15%", "motion": "shifts P₄ groups"}, {"frequency_cm-1": 192, "symmetry": "A1 (∥ c)", "relative_intensity": 2, "raman_active": true, "kinetic_energy": "P 74%, Ca 20%"}, {"frequency_cm-1": 193, "symmetry": "B2 (∥ b)", "relative_intensity": 49, "raman_active": true, "kinetic_energy": "P 62%, Sr 37%"}, {"frequency_cm-1": 196, "symmetry": "A1 (∥ c)", "relative_intensity": 0, "raman_active": true, "kinetic_energy": "P 84%, Sr 15%"}, {"frequency_cm-1": 205, "symmetry": "A2", "relative_intensity": null, "raman_active": true, "kinetic_energy": "P 94%", "motion": "bends P₄ groups"}, {"frequency_cm-1": 207, "symmetry": "A2", "relative_intensity": null, "raman_active": true, "kinetic_energy": "P 61%, Ca 29%"}, {"frequency_cm-1": 211, "symmetry": "B1 (∥ a)", "relative_intensity": 33, "raman_active": true, "kinetic_energy": "P 74%, Ca 17%"}, {"frequency_cm-1": 214, "symmetry": "B2 (∥ b)", "relative_intensity": 0, "raman_active": true, "kinetic_energy": "P 86%", "motion": "turns P₄ groups"}, {"frequency_cm-1": 228, "symmetry": "A1 (∥ c)", "relative_intensity": 100, "raman_active": true, "kinetic_energy": "P 50%, Ca 45%"}, {"frequency_cm-1": 231, "symmetry": "A2", "relative_intensity": null, "raman_active": true, "kinetic_energy": "P 83%"}, {"frequency_cm-1": 235, "symmetry": "B2 (∥ b)", "relative_intensity": 27, "raman_active": true, "kinetic_energy": "P 64%, Ca 30%"}, {"frequency_cm-1": 237, "symmetry": "B1 (∥ a)", "relative_intensity": 5, "raman_active": true, "kinetic_energy": "P 62%, Ca 35%"}, {"frequency_cm-1": 251, "symmetry": "A2", "relative_intensity": null, "raman_active": true, "kinetic_energy": "P 85%", "motion": "bends P₄ groups"}, {"frequency_cm-1": 254, "symmetry": "B1 (∥ a)", "relative_intensity": 2, "raman_active": true, "kinetic_energy": "P 92%", "motion": "bends P₄ groups"}, {"frequency_cm-1": 258, "symmetry": "A1 (∥ c)", "relative_intensity": 0, "raman_active": true, "kinetic_energy": "P 97%", "motion": "bends P₄ groups"}, {"frequency_cm-1": 260, "symmetry": "B2 (∥ b)", "relative_intensity": 0, "raman_active": true, "kinetic_energy": "P 85%", "motion": "bends P₄ groups"}, {"frequency_cm-1": 348, "symmetry": "A2", "relative_intensity": null, "raman_active": true, "kinetic_energy": "P 99%", "motion": "stretches P–P"}, {"frequency_cm-1": 350, "symmetry": "A1 (∥ c)", "relative_intensity": 2, "raman_active": true, "kinetic_energy": "P 98%", "motion": "stretches P–P"}, {"frequency_cm-1": 394, "symmetry": "B2 (∥ b)", "relative_intensity": 18, "raman_active": true, "kinetic_energy": "P 99%", "motion": "stretches P–P"}, {"frequency_cm-1": 401, "symmetry": "B1 (∥ a)", "relative_intensity": 37, "raman_active": true, "kinetic_energy": "P 98%", "motion": "stretches P–P"}, {"frequency_cm-1": 404, "symmetry": "A2", "relative_intensity": null, "raman_active": true, "kinetic_energy": "P 99%", "motion": "stretches P–P"}, {"frequency_cm-1": 407, "symmetry": "A1 (∥ c)", "relative_intensity": 10, "raman_active": true, "kinetic_energy": "P 99%", "motion": "stretches P–P"}]}, "ground_state": {"method": "r²SCAN+rVV10", "program": "dft", "energy_above_hull_meV_per_atom": 14, "magnetic_order": "none"}, "notes_on_the_results": {"notes": ["The Born charges, as means over directions and each element's atoms, are 2.40 for Sr, 2.18 for Ca and −1.74 for P. A line's dipole needn't follow from the mean Born charges, since their principal values run from 1.88 to 2.69 for Sr, from 1.17 to 2.86 for Ca and from −3.43 to 0.22 for P.", "The remaining notes are on the crystal's structure and ground state.", "At its size, the gap in r²SCAN+rVV10 is typically 20 to 40% too narrow, by our tests, and can be under half the real one."]}, "run_times": {"this_property": ["r²SCAN+rVV10 finite-difference Γ-point phonons with their ground state (14 atoms, 81 k-points): 2.4 min on 16 vCPUs (AMD EPYC).", "r²SCAN DFPT permittivity and Born charges with their ground state (14 atoms, 81 k-points, further k-points of its own for the field's response): 29 s on 16 vCPUs (AMD EPYC).", "Together these used 46 vCPU-minutes."]}}